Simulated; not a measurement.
{"formula": "LaMn2C2", "space_group": "I4/mmm", "property": "relaxed structure and formation energy", "method": {"name": "r²SCAN", "program": "dft", "known_error": "On magnetic metals in our tests, it missed measured formation enthalpies by 0.08 eV per atom and volumes by 2% on average. Its competing phases and elements may have used any of our builds. Put on one zero, their energies agreed within 0.13 meV per atom in nine of ten, but about one magnetic run in fifty ended in another state."}, "notes": ["A learned potential took the relaxation's first steps, and DFT finished it. No distortion of lower symmetry was looked for, except any that an order of spins or orbitals brings, so the crystal may be unstable against one.", "The hull is built from a list of measured and predicted phases of these elements, in the same method. Most of those were relaxed by a learned potential and then loosely by DFT, which in a few left the potential's cell as it was.", "In our tests the cohesive energies of 22 transition metals missed by 0.4 eV per atom on average, and a compound carries its elements' errors in proportion.", "The states at the Fermi level are averaged over about 0.1 eV.", "Our list of phases has no other structure of this formula, so none was compared.", "r²SCAN can give a metal moments that are too large, or that the real one lacks, and can choose the wrong order."], "structure": {"cell": {"a": 3.431, "c": 11.019}, "sites": [["La", "2a", 0, 0, 0], ["Mn", "4d", 0, 0.5, 0.25], ["C", "4e", 0, 0, 0.3422]], "relaxed_in": "r²SCAN", "before_relaxation": {"source": "a calculated one, made by putting other elements into a structure from the Materials Project or the Crystallography Open Database and relaxing it with the learned potential PET-OMat", "space_group": "I4/mmm", "cell": {"a": 3.461, "c": 10.749}, "sites": [["La", "2a", 0, 0, 0], ["Mn", "4d", 0, 0.5, 0.25], ["C", "4e", 0, 0, 0.3398]]}}, "values": {"formation_energy_eV_per_atom": -0.185, "energy_above_hull_meV_per_atom": 62, "cohesive_energy_eV_per_atom": 5.31, "band_gap_eV": 0.0, "states_at_fermi_level_per_eV_per_atom": 0.47, "unenhanced_sommerfeld_coefficient_mJ_per_K2_per_mol_of_atoms": 1.11, "density_g_per_cm3": 6.99, "volume_Å3_per_atom": 12.97, "magnetic_order": "ferromagnetic", "kind_of_order_is_decided_in_this_method": true, "net_moment_μB_per_formula_unit": 3.18, "dimensions_of_bonding": 3, "is_polar": false, "nearest_neighbours_Å": {"Mn–C": 1.99, "La–C": 2.98}, "neighbours": {"La": "8 C at 2.98 Å, 8 Mn at 3.25 Å and 4 La at 3.43 Å [LaC₈ cube]", "Mn": "4 C at 1.99 Å, 4 Mn at 2.43 Å and 4 La at 3.25 Å [MnC₄ tetrahedron, angles 105 to 119°]", "C": "4 Mn at 1.99 Å and 4 La at 2.98 Å"}, "lowest_mixture_of_other_formulas": [{"formula": "La11Mn3C18", "space_group": "R-3", "share_of_atoms": 0.582, "formation_energy_eV_per_atom": -0.378, "structure_is_from": "the Materials Project"}, {"formula": "Mn4C", "space_group": "Pm-3m", "share_of_atoms": 0.364, "formation_energy_eV_per_atom": -0.076, "structure_is_from": "our own calculations"}, {"formula": "Mn", "share_of_atoms": 0.054}], "energy_above_that_mixture_meV_per_atom": 62}, "notes_on_the_results": {"notes": ["Through its 8 C, La shares faces with 4 La, edges with 4 La and 8 Mn, and corners with 16 Mn. Through its 4 C, Mn shares edges with 4 La and 4 Mn, and corners with 8 La and 4 Mn (Mn–C–Mn 119°).", "The formation energy is relative to double hcp La, antiferromagnetic δ-Mn (lower in r²SCAN than its usual form) and graphite.", "The relaxed crystal is itself among the listed phases, one from OQMD."]}, "run_times": {"relaxation_and_ground_state": ["r²SCAN single point, 18 runs: from 3 s (5 atoms, 147 k-points, spin-polarised) to 16 s (5 atoms, 1,568 k-points, spin-polarised) on 4 vCPUs, summing to 2.6 min.", "r²SCAN single point, 5 runs (spin-polarised): from 7 s (10 atoms, 288 k-points, light settings) to 14 s (20 atoms, 392 k-points) on 16 vCPUs (AMD EPYC), summing to 45 s.", "r²SCAN relaxation (5 atoms, 576 k-points, spin-polarised, 6 steps): 13 s on 4 vCPUs (Intel Xeon 6975P-C).", "r²SCAN relaxation, 2 runs (10 atoms, 288 k-points, spin-polarised): 8 s (5 steps) and 15 s (7 steps) on 16 vCPUs.", "r²SCAN single point with band energies (5 atoms, 1,568 k-points, bands at 278 k-points, spin-polarised): 23 s on 4 vCPUs (Intel Xeon 6975P-C).", "Together these used 31 vCPU-minutes."]}}